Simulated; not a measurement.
{"material": "amorphous As₅Se₆₈S₂₇", "nominal_atomic_percent": {"As": 5.0, "S": 27.0, "Se": 68.0}, "how_its_cells_were_made": "A learned potential (a NEP) cooled 6 melts of about 100 atoms (starting temperature 1200 K) at 0.7 K/ps, under 0.3 GPa, and another, PET-MAD, annealed them. VASP, in r²SCAN+rVV10 without spin, then relaxed each glass's atoms and volume at 0 K. The melts were cooled under a load, which was chosen to bring six trial glasses near their measured densities. So fast a quench leaves more disorder than a real glass has, and the composition may really crystallise or unmix.", "cell": "Number 1 of 6. One cell's values scatter about the glass's.", "atoms_in_the_cell": {"As": 4, "S": 27, "Se": 67}, "structure": {"method": "A learned potential's quench, last relaxed in r²SCAN+rVV10 by our DFT code.", "cubic_cell_side_angstrom": 14.366, "positions_angstrom": {"As": [[6.92, 5.52, 4.79], [12.67, 7.35, 11.29], [10.44, 8.44, 14.06], [8.81, 1.7, 4.47]], "S": [[4.4, 6.8, 8.73], [4.82, 4.65, 0.44], [4.85, 10.2, 8.13], [10.68, 12.67, 6.77], [1.31, 6.21, 11.71], [13.21, 4.98, 4.1], [7.79, 5.99, 9.42], [11.51, 13.58, 10.79], [3.07, 12.87, 4.37], [11.83, 14.28, 7.01], [0.82, 8.81, 7.21], [4.16, 0.81, 7.52], [3.21, 11.5, 13.24], [1.71, 12.44, 12.35], [4.84, 9.04, 2.37], [7.73, 2.42, 6.35], [1.79, 8.05, 12.42], [11.32, 4.6, 4.79], [6.9, 1.48, 12.61], [7.13, 7.38, 6.15], [5.63, 12.0, 8.66], [11.92, 7.9, 9.18], [8.25, 4.39, 6.32], [0.83, 7.12, 6.04], [3.75, 0.73, 13.96], [10.92, 2.44, 11.3], [6.81, 9.37, 13.21]], "Se": [[3.17, 4.99, 11.66], [10.35, 8.89, 5.6], [7.79, 0.98, 9.18], [3.12, 12.23, 2.25], [5.43, 7.67, 13.44], [1.81, 1.65, 9.99], [5.13, 12.39, 12.43], [0.94, 10.98, 10.61], [12.31, 9.24, 12.72], [3.72, 3.85, 3.8], [2.5, 11.11, 5.56], [0.79, 7.71, 2.4], [6.2, 10.57, 11.45], [10.1, 2.88, 13.22], [8.49, 11.19, 1.57], [13.65, 3.59, 13.46], [13.3, 9.93, 6.88], [0.28, 2.34, 8.31], [7.96, 13.81, 4.69], [1.69, 3.25, 6.66], [12.65, 12.58, 14.04], [2.51, 9.35, 10.7], [4.7, 5.02, 5.6], [13.04, 3.42, 11.25], [13.29, 13.85, 12.0], [2.85, 14.16, 9.0], [9.09, 7.49, 12.29], [8.75, 10.03, 8.5], [12.07, 9.67, 2.29], [2.8, 1.32, 5.87], [3.58, 4.82, 9.36], [3.75, 8.42, 0.55], [7.71, 13.22, 0.74], [12.81, 14.33, 3.15], [2.14, 7.51, 4.3], [0.08, 9.94, 2.43], [4.56, 10.01, 5.95], [10.89, 0.75, 14.15], [10.86, 5.94, 12.04], [9.49, 0.23, 1.54], [6.91, 2.53, 3.26], [7.76, 12.05, 7.92], [7.58, 4.28, 10.79], [10.08, 10.32, 10.45], [9.96, 12.61, 4.63], [7.82, 3.04, 1.14], [11.71, 3.29, 6.56], [14.31, 1.58, 3.82], [2.5, 2.21, 0.59], [7.67, 14.24, 11.39], [5.22, 11.2, 2.01], [11.49, 7.95, 3.77], [13.99, 13.0, 1.53], [3.63, 5.5, 2.1], [6.13, 7.3, 10.0], [11.84, 11.67, 9.7], [6.32, 2.72, 9.49], [6.96, 5.18, 0.72], [13.7, 11.74, 5.36], [0.3, 1.61, 14.31], [13.7, 3.51, 2.54], [13.0, 6.15, 8.4], [14.04, 13.54, 6.75], [9.8, 10.77, 13.99], [4.71, 1.66, 12.16], [11.25, 4.52, 8.47], [8.09, 8.93, 4.92]]}}, "density": {"method": "The volume that VASP's r²SCAN+rVV10 gave after the learned potential's quench.", "known_error": "It was about 4% under the measured density in 32 chalcogenide glasses and films.", "g_per_cm3": 3.62}, "thermal_conductivity": {"method": "Calculated by the harmonic theory of Allen and Feldman, in r²SCAN+rVV10 without spin, by our plane-wave PAW DFT code. That relaxed the cell's atoms again at its volume, to 0.003 eV/Å, and found its force constants by perturbation theory, at 300 eV and Γ. They were interpolated to 4×4×4 wavevectors, with the long-ranged forces of the Born charges. A mode's diffusivity sums its couplings to the others by the heat flux, and we gave that sum's delta function a Gaussian's standard deviation of 0.4 meV, which is four spacings of the lower half of the modes. The modes have Bose–Einstein statistics, and the structure is frozen at every temperature. Anharmonicity, the long free paths of sound waves, any electrons' heat and a film's interfaces are left out.", "known_error": "It usually reads low, and it failed its check on changes. For about 35 chalcogenide glasses and films at room temperature, it gave a median of about 0.75 of the measured value, and 0.6 to 1.15 for eight in ten. Most bulk selenides read about 0.7, as did Ge₂Sb₂Te₅, the best-measured film, while one laboratory's films and two Te-rich glasses mostly read high. It followed the changes among bulk Ge–Ga–Se glasses, but among like tellurides it did worse than assuming none. Other temperatures are unchecked, and many such glasses soften or crystallise below 600 K.", "at_300_k_w_per_m_k": 0.119, "along_x_y_and_z_at_300_k_w_per_m_k": [0.111, 0.123, 0.123], "by_temperature_w_per_m_k": {"100 K": 0.112, "150 K": 0.116, "200 K": 0.118, "250 K": 0.118, "300 K": 0.119, "400 K": 0.119, "500 K": 0.12, "600 K": 0.12}}, "dielectric_response": {"method": "Perturbation theory in r²SCAN+rVV10 by our DFT code, on one shifted k-point, with the ions' part from the harmonic modes at Γ. One soft mode can dominate that part in a cell.", "known_error": "These weren't checked against measurements, and defect levels in a quenched cell's gap can inflate them. In 99 chalcogenide cells the electronic constant was a median 6% above that of a method in VASP, and the static one 9%.", "electronic_dielectric_constant": 6.31, "static_dielectric_constant": 7.29, "mean_born_charges_e": {"As": 1.54, "S": -0.26, "Se": 0.01}}, "run_times": ["r²SCAN+rVV10 relaxation, perturbation theory with a field and Allen–Feldman sums in our DFT code (98 atoms): 1,288 s on 16 vCPUs (AMD EPYC)."]}